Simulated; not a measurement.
{"film": "amorphous In–Ga–Zn oxide (In:Ga:Zn = 3:1:1)", "defect": "one added H", "series": "Added H atoms in amorphous In–Ga–Zn oxide (In:Ga:Zn = 3:1:1), from site to site", "method": "Plane-wave PAW DFT in our DFT code, at the one k-point (¼, ¼, ¼) and at the film's own fixed lattice. r²SCAN found the structures, with the middle of a smooth cutoff at 330 eV in the searches and then at 540 eV. HSE06, DD-PBE0 and HISS are single points at those structures, at 510 eV. DD-PBE0 has 1/ε∞ = 0.26 of exact exchange, by the film's calculated ε∞, and HISS is a double range-separated hybrid. An even number of electrons was relaxed without spin, and then tested for a lower magnetic state in r²SCAN, but in the hybrids only at saddles with a narrow gap. \"HSE06, relaxed\" is no single point, but has each structure converged again in HSE06. At each charge DFT relaxed starting structures about the site, and for a full shell that stayed there a learned potential proposed more. The lowest form at the site was taken, which needn't be the lowest in the cell. Where hops were searched, it then settled, step by step, into any lower minimum that it reaches with its electrons kept, either over less than 0.2 eV or, if that minimum is no hop away, by a way no higher than its lowest hop. Values are for the settled form unless they say otherwise. H was searched throughout one sphere, of radius 3.5 Å about an O, so its forms lie at different places. At +1 it's a hydroxyl. At −1 it was searched as H⁻ on metal, and separately as a hydroxyl beside two electrons that metals trap within 4.2 Å of the H, and a level takes the lower of those in each method unless it says otherwise. That second search mostly began by drawing two metals together as the O between them made way. It had no learned potential, hops or settling, so how fast its form arises is unknown, and charge 0 wasn't started from it. A formation energy has the Fermi level at the conduction edge, counts O from ½O₂ and H from ½H₂ at rest, and has Kumagai and Oba's correction for a charge's images. A level (q/q′) is the Fermi level at which those charges tie. Levels are counted from the same method's conduction edge in the perfect cell, with its atoms at rest, so a negative one is in the gap and a positive one in the band. That edge is at Γ, from a 2×2×2 mesh. Electrons that spread over more than a quarter of the atoms are the band's, and give no value. Atoms' shares and charges, lengths and harmonic wavenumbers are r²SCAN's. A free energy adds the ideal gas and three modes for each atom that comes or goes, and no other change in the film's vibrations or edges. To see whether the glass itself had relaxed, each full shell's form was undone, with any missing O put back in the best of up to 25 holes. A form one hop away wasn't, and may include such a gain. It's the end of one of the lowest few hops, and others may end lower. In, Ga and Zn count as bonded to O within 2.65, 2.35 and 2.5 Å, and to H within 2.45, 2.2 and 2.25. A bond to O is broken or made if it passes that by 0.15 Å on both sides. Coordinates are in Å from the O, the vacant site, the H or the middle of two H.", "film's_making": "The film is modelled by 8 cubic, periodic and stoichiometric cells of 168 atoms, with no surface and no hydrogen of their own. A learned potential cooled each from a melt, at 10 K/ps from 1,900 to 700 K, at no pressure. r²SCAN relaxed the cells to zero pressure, though a cube keeps a shear stress of about 1 GPa, and aged them: it put a vacancy (neutral, and +2) or a proton at each O, or a hydride beside each metal atom, relaxed, undid that and relaxed again, and kept any form that was over 0.04 eV lower with no O–O or metal–metal bond. A wider search can still find lower ones. A sputtered or ALD film isn't made so, and its structure may differ.", "known_errors": "At 34 sites r²SCAN's search was repeated with twice the effort and another seed. Of their 60 forms, 49 kept their energy within 0.05 eV. Seven came out lower, by up to 0.4 eV (about 30% of r²SCAN's gap), and four higher, by up to 0.75. Forms in five compositions were relaxed again in cells eight times as large, in r²SCAN at the lower cutoff and with no new search. Some bare vacancies then gave their electrons to the band, and fell by 0.4 to 1.5 eV (30% of r²SCAN's gap or more), so the small cell can hold forms that a film wouldn't. They were all three neutral ones whose filled level lay within 0.3 eV of the conduction edge, three of 13 from there to 0.7, and seven of nine at +1 within 0.6, but none of 13 deeper forms. With electrons kept at the defect, 39 levels moved by 0.05 eV (root mean square; 4% of that gap), and 81 formation energies by 0.06, but 20 others, in which more than five atoms move over 0.5 Å, by 0.18 (15%). At the same structures, 16 r²SCAN levels differed in VASP by 0.04 eV, and 40 formation energies by 0.07 (root mean squares; 3 and 5% of the gap). From each method's conduction edge, 29 levels lay on average 0.57 eV higher in r²SCAN than in the RPA with G₀W₀'s edge, and 0.40 higher in HSE06 (19 and 14% of G₀W₀'s gap). DD-PBE0's and HISS's differed from the RPA's by 2 and 5% of it (root mean squares), though their gaps are 17% wider. Those tests were made before the hydroxyl was searched at −1. With about twice the starts its energy stayed within 0.05 eV at 17 of 24 sites, fell at six, by up to 0.3 eV (about 25% of r²SCAN's gap), and rose at one, by 0.4. A site then also starts from the whole cell's other minima, which lowered about one in eight, by a median of 0.3 eV and up to 1.2. Others may be missed by as much. In cells eight times as large, 20 forms with two electrons trapped beside one H were relaxed again too. Five of the nine whose filled level lay over r²SCAN's conduction edge or within 0.3 eV of it gave them to the band, but none of 11 deeper ones. With their electrons kept, their levels moved by 0.05 eV (root mean square; 3% of r²SCAN's gap). With the hydroxyl, 13 r²SCAN levels differed in VASP by 0.02 eV (2% of the gap), and 11 lay on average 0.57 eV over the RPA's, HSE06's 0.36 over, DD-PBE0's 0.04 under and HISS's 0.06 over (19, 12, 1 and 2% of G₀W₀'s gap). The correction for images puts its whole charge at the H, which by a model of two point charges lowers its level by about 0.02 eV.", "lab_check": "We found no measured thermodynamic level or formation energy of this defect in an amorphous film, so those and their trends with composition are unchecked. r²SCAN and HSE06 make H a shallow donor in crystalline ZnO, In₂O₃ and β-Ga₂O₃, as H or muonium is observed to be, while DD-PBE0 and HISS put its (+1/−1) level 0.3 eV under β-Ga₂O₃'s conduction edge. In dense amorphous InGaZnO₄ each method makes the lowest H⁺ stabler than the lowest H⁻ up to the conduction edge, in all eight cells, and in HSE06 no neutral atom was stable at any of 58 sites, as measured carriers and muons imply. A hydroxyl beside two trapped electrons, which was searched after that check, is stabler than the cell's lowest H⁺ at the edge in one of them in DD-PBE0 and HISS, and in none in r²SCAN or HSE06. With no bar set, H⁻'s filled level there (at the 50 or so sites where it stood out from the valence band) was on average 27% shallower in HSE06 than a measured state that grows with H but may be OH's, and 3 to 6% deeper in HISS and DD-PBE0. Five of hydrogen's harmonic wavenumbers in crystalline ZnO and In₂O₃ were 5.3% from measured ones in r²SCAN (root mean square, with the stretches' anharmonicity taken out), which just misses our bar of 5%. HSE06's gap of amorphous InGaZnO₄ is 21% under measured ones, and DD-PBE0's and HISS's are 8 to 9% over.", "cell": {"atoms": "In42 Ga14 Zn14 O98", "side_Å": 13.01, "film's_density_g/cm³": 6.27}, "site": "cell 4, site 114, an O that was chosen at random, apart from its cell's others", "cell's_gap_eV": {"r²SCAN": 1.3, "HSE06": 2.39, "DD-PBE0": 3.17, "HISS": 3.3, "HSE06, relaxed": 2.48}, "calculated_static_permittivity_in_the_correction": 13.9, "charges": [{"charge": "+1", "starting_structures": "57, of which 16 went to another place or bonding", "hydrogen_is": "a hydroxyl", "hydrogen": [{"nearest_O_Å": 0.979, "next_O_Å": 2.14, "between_those_O_Å": 3.12, "nearest_O's_metals": "Ga at 2.04 Å (5 O), In at 2.28 Å (5 O), In at 2.34 Å (6 O)", "Bader_charge_e": 0.6}], "from_the_chosen_site_Å": 2.34, "film's_change": {"furthest_move": "Ga by 0.34 Å", "bonds_made": "1 Ga–O"}, "atoms_within_3.5_Å_xyz": "H 0.00 0.00 0.00; O 0.77 0.21 0.56; O -1.66 -0.43 -1.28; Ga 0.65 -0.85 2.30; O -0.95 -1.64 1.81; Zn -2.13 -1.52 0.27; O 1.45 -0.98 -1.96; In 2.33 0.78 -1.01; In 0.77 2.33 1.54; In -0.56 -1.31 -2.80; O -1.28 2.54 1.62; O 1.19 -3.06 0.85; O -0.64 2.98 -1.52; O 1.03 0.87 3.14; O 2.31 2.55 0.08", "H's_wavenumbers_cm⁻¹": [3488, 1030, 784], "formation_energy_eV": {"r²SCAN": -0.94, "HSE06": -0.76, "DD-PBE0": -0.42, "HISS": -0.37, "HSE06, relaxed": -0.72}, "of_which_the_images'_correction_in_r²SCAN_eV": 0.09, "to_add_for_a_free_energy_eV": {"for its H, against 0.05 bar of H₂": {"100 °C": 0.45, "250 °C": 0.57}}}, {"charge": "0", "searched_without": "any start from the hydroxyl beside trapped electrons, which with one electron may be a form too, and the lowest", "starting_structures": "2, of which 2 gave electrons to the conduction band", "no_form": "r²SCAN found none here, and the hybrids weren't tried."}, {"charge": "−1", "searched_as": "H⁻ on metal", "starting_structures": "45, of which 7 went to another place or bonding and 11 gave electrons to the conduction band", "hydrogen_is": "H on metal", "hydrogen": [{"nearest_O_Å": 2.42, "its_metals": "In at 1.79 Å (5 O), Zn at 1.85 Å (4 O)", "Bader_charge_e": -0.4}], "from_the_chosen_site_Å": 2.45, "film's_change": {"furthest_move": "Zn by 0.56 Å", "move_over_0.5_Å": "1 Zn", "bonds_broken": "1 Zn–O", "bonds_made": "1 Zn–O"}, "atoms_within_3.5_Å_xyz": "H 0.00 0.00 0.00; In -1.34 0.93 0.73; Zn -0.75 -1.66 -0.36; O 2.41 -0.06 -0.22; O 0.51 -2.11 1.19; O -0.64 -1.08 -2.24; O -2.53 -0.81 -0.03; O 0.17 2.52 0.85; Ga 2.16 -1.26 1.14; In 2.14 1.86 0.74; O -0.77 -0.03 2.93; O -2.25 1.81 -1.09; O 2.29 0.35 2.39; In -2.35 0.09 -2.36", "H's_wavenumbers_cm⁻¹": [1576, 1018, 617], "highest_filled_Kohn–Sham_level_with_over_8%_on_H,_where_near_or_over_the_valence_edge_eV": {"r²SCAN": -0.61, "HSE06": -1.44, "DD-PBE0": -2.21, "HISS": -2.2, "HSE06, relaxed": -1.48}, "formation_energy_eV": {"r²SCAN": 1.56, "HSE06": 1.42, "DD-PBE0": 1.07, "HISS": 1.06, "HSE06, relaxed": 1.36}, "of_which_the_images'_correction_in_r²SCAN_eV": 0.09, "to_add_for_a_free_energy_eV": {"for its H, against 0.05 bar of H₂": {"100 °C": 0.31, "250 °C": 0.44}}}, {"charge": "−1", "searched_as": "a hydroxyl beside two trapped electrons", "starting_structures": "99, of which 63 gave electrons to the conduction band, 7 trapped their charge elsewhere in the film and 2 went to another place or bonding", "hydrogen_is": "a hydroxyl", "hydrogen": [{"nearest_O_Å": 0.972, "next_O_Å": 2.05, "between_those_O_Å": 2.97, "nearest_O's_metals": "In at 2.18 Å (6 O), In at 2.30 Å (6 O), In at 2.42 Å (5 O)", "Bader_charge_e": 0.58}], "trapped_electrons": {"of_the_highest_filled_level": "In with 4 O has 19% (and gains 0.66 e), Zn with 3 O has 17% (and gains 0.38 e)", "closest_of_those_metals": "In–Zn at 2.61 Å, against 3.06 in the perfect film"}, "from_the_chosen_site_Å": 1.89, "film's_change": {"furthest_move": "O by 2.62 Å", "move_over_0.5_Å": "3 O and 1 Zn", "bonds_broken": "1 In–O and 2 Zn–O", "bonds_made": "2 In–O and 2 Ga–O"}, "atoms_within_3.5_Å_xyz": "H 0.00 0.00 0.00; O -0.46 0.04 -0.86; O 1.49 -0.42 1.33; In 0.02 -1.98 -1.84; O -1.61 -2.19 -0.50; In 0.31 1.33 -2.45; In 2.91 0.09 -0.16; O 2.04 -1.76 -1.16; In -2.84 -0.41 -0.79; O -0.66 1.81 2.35; O -0.28 2.83 -1.11; Zn -1.58 2.67 0.31; In 1.40 1.50 2.35; O 2.21 1.57 -1.54; Zn -1.76 -2.13 1.50; In -2.19 0.29 2.37; O -3.04 1.28 0.51; O 0.16 -0.63 -3.41; Ga 1.43 -1.64 2.74", "H's_wavenumbers_cm⁻¹": [3591, 858, 729], "trapped_electrons'_Kohn–Sham_level_eV": {"r²SCAN": -0.36, "HSE06": -0.95, "DD-PBE0": -1.68, "HISS": -1.48, "HSE06, relaxed": -1.08}, "formation_energy_eV": {"r²SCAN": 1.04, "HSE06": 0.94, "DD-PBE0": 0.6, "HISS": 0.74, "HSE06, relaxed": 0.87}, "of_which_the_images'_correction_in_r²SCAN_eV": 0.09, "to_add_for_a_free_energy_eV": {"for its H, against 0.05 bar of H₂": {"100 °C": 0.44}}, "relaxed_at_+1,_in_r²SCAN_at_the_lower_cutoff": {"over_the_form_given_at_+1_eV": 1.2, "film's_furthest_atom_from_its_first_place_Å": 2.59}}], "level_(+1/−1)_from_the_conduction_edge_eV": {"r²SCAN": 0.99, "HSE06": 0.85, "DD-PBE0": 0.51, "HISS": 0.55, "HSE06, relaxed": 0.79}, "that_level_with_each_form_at_−1_eV": {"searched as H⁻ on metal": {"r²SCAN": 1.25, "HSE06": 1.09, "DD-PBE0": 0.75, "HISS": 0.71, "HSE06, relaxed": 1.04}, "searched as a hydroxyl beside two trapped electrons": {"r²SCAN": 0.99, "HSE06": 0.85, "DD-PBE0": 0.51, "HISS": 0.55, "HSE06, relaxed": 0.79}}, "stable_charge_at_the_conduction_edge,_before_any_hop": {"r²SCAN": "+1", "HSE06": "+1", "DD-PBE0": "+1", "HISS": "+1", "HSE06, relaxed": "+1"}, "those_methods_agree_on_it": true, "notes": ["In the second form at −1, the film doesn't go back once the defect is undone, but in r²SCAN stays 1.97 eV over where it began."], "note_on_the_runs": "A run of rough relaxations has up to four, with the time of all and the steps of the longest.", "run_times": ["rough r²SCAN relaxations of a search, in our DFT code, 31 runs (168 to 169 atoms): 74 to 662 s each on 8 vCPUs (AMD EPYC, Intel Xeon).", "relaxations with a learned potential, and not DFT, 2 runs (169 atoms): 7 s each on one shared H100.", "r²SCAN relaxation and single point, in our DFT code, 4 runs (168 to 169 atoms): 152 to 675 s each on 8 vCPUs (AMD EPYC, Intel Xeon).", "single points in HSE06, DD-PBE0, HISS, with the search for lower states, in our DFT code, 3 runs (168 to 169 atoms): 38 to 46 s each on one H200.", "HSE06 relaxation and single point, in our DFT code, 3 runs (168 to 169 atoms): 21 to 28 s each on one H200.", "r²SCAN force constants by finite differences, in our DFT code, 3 runs (169 atoms): 161 to 512 s each on 8 vCPUs (AMD EPYC, Intel Xeon).", "the molecule H₂ in each method, in our DFT code (2 atoms): 46 s on one H200.", "rough r²SCAN relaxations of a search, in our DFT code, 27 runs (168 to 169 atoms): 199 to 2,500 s each on 4 vCPUs (AMD EPYC, Intel Xeon).", "single points in HSE06, DD-PBE0, HISS, with the search for lower states, in our DFT code (169 atoms): 66 s on one H100.", "HSE06 relaxation and single point, in our DFT code (169 atoms): 704 s on 16 vCPUs (Intel Xeon).", "rough r²SCAN relaxations of a search, in our DFT code (168 atoms): 7 s on one H200.", "r²SCAN relaxation and single point, in our DFT code (168 atoms): 14 s on one H200.", "single points in r²SCAN, HSE06, DD-PBE0, HISS, with the search for lower states, in our DFT code (168 atoms): 146 s on one H200.", "single points in HSE06, with the search for lower states, in our DFT code (168 atoms): 36 s on one H200."]}